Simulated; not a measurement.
{"formula": "Al2O3", "space_group": "P1", "property": "orbital make-up of the electronic states", "method": {"name": "r²SCAN, with Löwdin's projections of the states", "program": "our DFT code", "known_error": "In our tests on 61 crystals, our DFT code and VASP agreed within 0.05 eV on a centre and 1 point on a share nine times in ten, but another choice of orbitals often changes a share by 10 to 60% of itself, and typically moves a centre by 0.1 eV, or by 0.3 for an early metal's d and 0.7 for a metal's p."}, "notes": ["Our DFT code projects the states on free atoms' orbitals, made orthogonal by Löwdin's method, and our own script averages over energy, so counts and shares are approximate.", "A shell's centre is the mean energy of the middle 80% of its filled states, over all its element's atoms, and its marks are the means around their 10% and 90% points. Its count includes its share of the bonds, so a formally empty shell has one too.", "What a shell has below the lowest energy that is counted, as in the 2s bands of N, O and F, is left out, so its count can be short.", "Energies are from the valence-band top, and states are counted down to −12 eV. A shell may have gaps between its marks, so its centre is a mean and needn't be a level. Weight in a distant band can pull a mark far out, and the centre too.", "The shares of the highest filled and the lowest empty state are means over any states that are degenerate with them. Those within 0.3 eV can differ, since a flatter band nearby can outweigh that state.", "The remaining notes are on the crystal's structure and ground state.", "The gap in r²SCAN is typically 20 to 30% too narrow, by our tests."], "caution": "Some of these results are doubtful; see the notes after them.", "structure": {"cell": {"a": 5.552, "b": 5.562, "c": 9.253, "alpha": 79.32, "beta": 81.29, "gamma": 60.16}, "sites": [["Al", "1a", 0, 0, 0], ["Al", "1a", 0.0058, 0.4801, 0.0036], ["Al", "1a", 0.0793, 0.656, 0.3015], ["Al", "1a", 0.1894, 0.734, 0.7361], ["Al", "1a", 0.407, 0.4298, 0.5091], ["Al", "1a", 0.4239, 0.9477, 0.4887], ["Al", "1a", 0.4941, 0.9245, 0.1925], ["Al", "1a", 0.5109, 0.484, 0.002], ["Al", "1a", 0.5284, 0.0382, 0.8089], ["Al", "1a", 0.8991, 0.3894, 0.674], ["O", "1a", 0.0835, 0.5735, 0.6221], ["O", "1a", 0.0968, 0.0592, 0.6159], ["O", "1a", 0.1509, 0.6396, 0.105], ["O", "1a", 0.164, 0.1268, 0.1029], ["O", "1a", 0.2887, 0.3035, 0.3799], ["O", "1a", 0.3, 0.7633, 0.3655], ["O", "1a", 0.3417, 0.3843, 0.8694], ["O", "1a", 0.3454, 0.8394, 0.8692], ["O", "1a", 0.5528, 0.5826, 0.6097], ["O", "1a", 0.559, 0.0842, 0.6132], ["O", "1a", 0.656, 0.1316, 0.0942], ["O", "1a", 0.6646, 0.6218, 0.0988], ["O", "1a", 0.7238, 0.8115, 0.3481], ["O", "1a", 0.8588, 0.3507, 0.875], ["O", "1a", 0.8783, 0.8451, 0.868]], "relaxed_in": "r²SCAN", "starting_structure": "a calculated one from the Alexandria database"}, "values": {"filled_shells": {"Al 3p": {"electrons_per_atom": 0.7, "centre_eV": -4.26, "lower_mark_eV": -6.3, "upper_mark_eV": -2.1}, "O 2p": {"electrons_per_atom": 5.2, "centre_eV": -3.15, "lower_mark_eV": -6.1, "upper_mark_eV": -0.8}}, "shares_within_0.3_eV_of_the_valence_band_top_percent": {"O 2p": 98, "Al 3p": 1, "the rest": 2}, "shares_within_0.3_eV_of_the_conduction_band_bottom_percent": {"Al 3p": 21, "O 2p": 4, "the rest": 75}, "shares_of_the_highest_filled_state_percent": {"O 2p": 98, "Al 3p": 1, "the rest": 2}, "shares_of_the_lowest_empty_state_percent": {"Al 3p": 14, "O 2p": 2, "the rest": 85}}, "ground_state": {"method": "r²SCAN", "program": "our DFT code", "energy_above_hull_meV_per_atom": 97, "magnetic_order": "none"}, "notes_on_the_results": {"notes": ["The rest of the states lies in shells that aren't named, such as most elements' outer s, or in no orbital, as between the atoms. At the conduction-band bottom it is so large that the named shells are a poor description.", "The remaining notes are on the crystal's structure and ground state.", "The crystal lies 97 meV per atom above another structure of this formula, a measured one (COD 2300448) in space group R-3c."]}, "run_times": {"this_property": ["Our DFT code, r²SCAN single point with density of states (25 atoms, 90 k-points, 864-point k-mesh for the density of states): 3.3 min on 16 vCPUs (Intel Xeon)."]}}